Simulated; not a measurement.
{"formula": "SrCaLaBiO6", "space_group": "P-4n2", "property": "lattice thermal conductivity", "of": {"temperature_K": 300}, "method": {"name": "harmonic phonons by finite displacements in r²SCAN", "program": "Our DFT code for the forces and phonopy 4.13 for the interpolation, with our own scripts for the force constants and sums", "known_error": "In our tests of r²SCAN, 11 of 136 crystals with a measured structure had an imaginary mode, and in 7 crystals whose lowest mode was at 20i to 73i cm⁻¹, VASP's lay within 9 cm⁻¹ of it."}, "notes": ["The vibrations are calculated without spin–orbit coupling, which can shift them with such heavy atoms.", "The remaining notes are on the crystal's structure and ground state.", "The gap in r²SCAN is typically 20 to 30% too narrow, by our tests."], "caution": "Some of these results are doubtful; see the notes after them.", "structure": {"cell": {"a": 5.896, "c": 8.542}, "sites": [["Sr", "2c", 0, 0.5, 0.25], ["Ca", "2a", 0, 0, 0], ["La", "2d", 0, 0.5, 0.75], ["Bi", "2b", 0, 0, 0.5], ["O", "4e", 0, 0, 0.2578], ["O", "8i", 0.1598, 0.3159, 0.5117]], "relaxed_in": "r²SCAN", "starting_structure": "a calculated one from the Alexandria database"}, "values": {"conductivity_W_per_m_K": null}, "ground_state": {"method": "r²SCAN", "program": "our DFT code", "energy_above_hull_meV_per_atom": 88, "magnetic_order": "none"}, "notes_on_the_results": {"notes": ["No conductivity was calculated, since the Boltzmann equation needs every phonon to be real.", "There are imaginary modes at 6 of the 6 wavevectors that were calculated. The lowest calculated mode is 173i cm⁻¹ at Γ. It has 91% of its kinetic energy on O. O moves furthest. So the crystal would distort at 0 K, unless zero-point motion prevents it. Heat can make such a structure stable, which harmonic phonons can't show.", "The remaining notes are on the crystal's structure and ground state.", "The crystal lies 88 meV per atom above another structure of this formula, one from the Materials Project in space group Pc."]}, "run_times": {"this_property": ["Our DFT code, r²SCAN single point (20 atoms, 64 k-points): 16 s on 4 vCPUs (AMD EPYC).", "Our DFT code, r²SCAN single point, 74 runs: from 8 s (20 atoms, 64 k-points) to 78 s (40 atoms, 32 k-points) on 16 vCPUs, summing to 29 min.", "Our DFT code, r²SCAN DFPT permittivity and Born charges with their ground state (20 atoms, 36 k-points, further k-points of its own for the field's response): 16 s on 16 vCPUs (AMD EPYC).", "phonopy, phonon spectrum and thermal properties from given force constants (20 atoms): 3 s on 4 vCPUs (AMD EPYC).", "phonopy, phonon density of states from given force constants (20 atoms): 2 s on 4 vCPUs (AMD EPYC).", "Together these used 7.9 vCPU-hours."]}}